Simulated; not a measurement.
{"formula": "Pd2Ag3Au6", "space_group": "C2/m", "property": "optical response and colour of a metal", "method": {"name": "r²SCAN", "program": "dft", "known_error": "In our tests on 21 metals, its reflectance near 633 nm missed the measured one by 4 percentage points in the median, but by 19 to 28 in copper, TiN and AuAl₂, and in an earlier test by 38 in VN."}, "notes": ["The spectrum is that of independent particles, without local fields or spin–orbit coupling. The free electrons' damping isn't calculated, but taken as 0.1 eV. The transitions between bands are smeared by 0.1 eV, and their lifetimes, which would smooth peaks and dips, are left out.", "A reflectance is a flat surface's at normal incidence, and the colour is that of its mirror reflection in daylight. They and ε are means over polarisations. The film is free-standing and has that mean ε, and the sunlight is AM1.5G. The sphere is far smaller than the wavelength, and a value for a range is a mean over photon energy.", "r²SCAN puts the filled d bands of Ag and Au too high, so any transitions from them begin too low, in a true metal by some tenths of an eV.", "The lowest plasmon is taken as the first energy at which ε₁ rises through zero with an ε₂ under 2, or under 5 if that zero is sharp."], "values": {"unscreened_plasma_energy_of_free_electrons_eV": 7.14, "least_unscreened_plasma_energy_over_polarisations_eV": 6.59, "polarisation_of_plasmon_and_onset": "in the direction in which the crystal conducts best", "lowest_plasmon_eV": null, "interband_onset_eV": null, "reflectance_percent": {"450 nm": 50, "550 nm": 57, "633 nm": 64, "650 nm": 66}, "permittivity_at_633_nm": {"ε1": -8.5, "ε2": 11}, "interband_ε2": {"0.5 eV": 60, "0.75 eV": 19, "1 eV": 12, "1.25 eV": 14, "1.5 eV": 11, "2 eV": 9.8, "3 eV": 8.6, "5 eV": 4.8}, "plasmonic_quality_−ε1/ε2_at_633_nm": 0.8, "colour_CIELAB": {"L*": 81, "a*": 2, "b*": 7, "C*": 8}, "sunlight_absorbed_by_an_opaque_piece_percent": 29, "daylight_through_a_10_nm_film_percent": 37, "width_of_hyperbolic_range_eV": 0.0, "absorption_of_a_small_sphere_in_water_um2_per_um3": {"400 to 700 nm": 26, "700 to 1350 nm": 4.2}, "mean_interband_ε2_from_800_to_2500_nm": 19}, "structure": {"cell": {"a": 9.58, "b": 2.886, "c": 13.466, "beta": 89.95}, "sites": [["Pd", "4i", 0.1814, 0, 0.2715], ["Ag", "2a", 0, 0, 0], ["Ag", "4i", 0.0935, 0, 0.6356], ["Au", "4i", 0.2713, 0, 0.9069], ["Au", "4i", 0.3637, 0, 0.5498], ["Au", "4i", 0.4569, 0, 0.1852]], "relaxed_in": "r²SCAN", "starting_structure": "a calculated one from the Alexandria database"}, "ground_state": {"method": "r²SCAN", "program": "dft", "energy_above_hull_meV_per_atom": 9, "magnetic_order": "none"}, "notes_on_the_results": {"notes": ["The free electrons' plasma energy is 7.14 eV (7.7 along b, 7.1 at 10° from a and 6.6 at 10° from c). The plasmon is given for light polarised in the direction in which the crystal conducts best. That polarisation's ε₁ first rises through zero at 6.23 eV, but with an ε₂ of 3.7 that is too damped to count as a plasmon. With such a loss a zero counts only if its width is under a fifth of its energy, and this one's width is more than that energy. That polarisation has no plasmon up to 24 eV.", "For light polarised in the direction in which the crystal conducts best, the ε₂ of the transitions between bands is already over 1 at 0.3 eV, the lowest energy that is looked at, so no onset is given.", "At 633 nm, depending on the polarisation, the reflectance runs from 63 to 66%, a contrast of 2 points by the unrounded values.", "The absorption of a small sphere of it in water has no strong, clear peak between 0.5 and 5 eV, but rises to 84 μm² per μm³ by 5 eV. The sphere's plasmon needs ε₁ near −3.5 and a small ε₂.", "From 5.92 eV to 6.23 eV, ε₁ is negative for one polarisation and positive for another. But to count as hyperbolic it has to be larger in size than ε₂ in both, and no such range is 0.05 eV wide. Within that stretch it comes nearest at 6.05 eV, where ε is −0.13 + 3.8i along b and 0.12 + 3.9i at 3° from a."]}, "run_times": {"this_property": ["r²SCAN single point with independent-particle optics (11 atoms, 300 k-points, 175 bands, k·p interpolation between the k-points): 3.0 min on 16 vCPUs (Intel Xeon)."]}}